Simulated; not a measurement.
{"formula": "YAgIn2", "space_group": "P4/mmm", "property": "relaxed structure and formation energy", "method": {"name": "r²SCAN", "program": "dft", "known_error": "On alloys and other crystals with few anions or none in our tests, it missed measured formation enthalpies by 0.05 eV per atom and volumes by 1.5% on average. Its competing phases and elements may have used any of our builds. Put on one zero, their energies agreed within 0.13 meV per atom in nine of ten, but about one magnetic run in fifty ended in another state."}, "notes": ["A learned potential took the relaxation's first steps, and DFT finished it. No distortion of lower symmetry was looked for, except any that an order of spins or orbitals brings, so the crystal may be unstable against one.", "The hull is built from a list of measured and predicted phases of these elements, in the same method. Most of those were relaxed by a learned potential and then loosely by DFT, which in a few left the potential's cell as it was.", "In our tests the cohesive energies of 22 transition metals missed by 0.4 eV per atom on average, and a compound carries its elements' errors in proportion.", "The states at the Fermi level are averaged over about 0.1 eV.", "The formation energy is relative to hcp Y (ferromagnetic in r²SCAN, unlike the real metal; the moments lower that metal by about 40 meV per Y atom), fcc Ag and tetragonal In."], "values": {"formation_energy_eV_per_atom": -0.419, "energy_above_hull_meV_per_atom": 50, "cohesive_energy_eV_per_atom": 3.37, "band_gap_eV": 0.0, "states_at_fermi_level_per_eV_per_atom": 0.58, "unenhanced_sommerfeld_coefficient_mJ_per_K2_per_mol_of_atoms": 1.37, "density_g_per_cm3": 7.66, "volume_Å3_per_atom": 23.12, "magnetic_order": "none", "dimensions_of_bonding": 3, "is_polar": false, "nearest_neighbours_Å": {"Ag–In": 3.2, "Y–In": 3.2}, "neighbours": {"Y": "8 In at 3.20 Å and 4 Ag at 3.20 Å [cuboctahedron]", "Ag": "8 In at 3.20 Å and 4 Y at 3.20 Å [cuboctahedron]", "In": "4 Y at 3.20 Å, 4 Ag at 3.20 Å and 4 In at 3.20 Å [cuboctahedron]"}, "lowest_mixture_of_other_formulas": [{"formula": "YIn3", "space_group": "Pm-3m", "share_of_atoms": 0.5, "formation_energy_eV_per_atom": -0.528, "structure_is_from": "the Materials Project"}, {"formula": "YAg2In", "space_group": "Fm-3m", "share_of_atoms": 0.5, "formation_energy_eV_per_atom": -0.41, "structure_is_from": "the Materials Project"}], "energy_above_that_mixture_meV_per_atom": 50}, "structure": {"cell": {"a": 4.525, "c": 4.518}, "sites": [["Y", "1a", 0, 0, 0], ["Ag", "1c", 0.5, 0.5, 0], ["In", "2e", 0, 0.5, 0.5]], "relaxed_in": "r²SCAN", "before_relaxation": {"source": "a calculated one from the Alexandria database", "space_group": "P4/mmm", "cell": {"a": 4.564, "c": 4.512}, "sites": [["Y", "1a", 0, 0, 0], ["Ag", "1c", 0.5, 0.5, 0], ["In", "2e", 0, 0.5, 0.5]]}}, "notes_on_the_results": {"notes": ["Another structure of this formula, one from Alexandria in space group I4/mmm, lies 47 meV per atom below the crystal. That structure has a formation energy of −0.466 eV per atom and 23.0 Å³ per atom, and is listed with 8 atoms in its primitive cell. On its own mesh of k-points, that structure's gap is zero in r²SCAN.", "No lower state came from starting with parallel or opposed spins."]}, "run_times": {"relaxation_and_ground_state": ["The learned potential PET-MAD, first guess at the structure, which DFT may not use (4 atoms): 10 s on 4 vCPUs (Intel Xeon).", "r²SCAN single point, 12 runs: from 6 s (4 atoms, 5×5×5 k-mesh, spin-polarised) to 20 s (8 atoms, 160 k-points, spin-polarised, light settings) on 4 vCPUs, summing to 2.4 min.", "r²SCAN relaxation (4 atoms, 392 k-points, 4 steps): 8 s on 4 vCPUs (AMD EPYC).", "r²SCAN relaxation (4 atoms, 2,304 k-points, 5 steps): 13 s on 16 vCPUs (Intel Xeon).", "r²SCAN single point with band energies (4 atoms, 432 k-points, bands at 228 k-points): 17 s on 4 vCPUs (Intel Xeon).", "Together these used 15 vCPU-minutes."]}}